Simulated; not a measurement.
{"formula": "(H3O)C2O2Cl3·5H2O", "space_group": "P-1", "property": "electric field gradients and quadrupole couplings", "method": {"name": "r²SCAN+rVV10", "program": "dft", "known_error": "In our tests on 74 crystals, 83 quadrupole couplings of various elements lay typically 10% from the measured ones, and within 25% four times in five, though small ones can be far off."}, "notes": ["The gradients are for atoms at rest. Vzz is the tensor's principal value of largest size. A coupling is the size of eQVzz/h, for the isotope's tabulated quadrupole moment Q (Stone, IAEA, INDC(NDS)-0833, 2021). A site's number counts its element's sites in the structure's order.", "Our tests had no ²H. Where water or a CH₃, NH₃ or NH₄ group turns, a measured coupling is an average, and can be far smaller.", "The remaining notes are on the crystal's structure and ground state.", "In a crystal of molecules, the gap in r²SCAN+rVV10 was typically 35 to 45% narrower than by G₀W₀ in our tests."], "caution": "Some of these results are doubtful; see the notes after them.", "structure": {"cell": {"a": 8.529, "b": 8.616, "c": 8.68, "alpha": 87.79, "beta": 60.49, "gamma": 73.32}, "sites": [["C", "2i", 0.0232, 0.033, 0.2303], ["C", "2i", 0.0538, 0.8447, 0.2056], ["H", "2i", 0.0327, 0.5574, 0.7455], ["H", "2i", 0.1591, 0.6716, 0.6829], ["H", "2i", 0.2151, 0.2576, 0.1424], ["H", "2i", 0.2846, 0.3869, 0.0124], ["H", "2i", 0.2696, 0.4749, 0.4589], ["H", "2i", 0.299, 0.4116, 0.2702], ["H", "2i", 0.3137, 0.4436, 0.7448], ["H", "2i", 0.3491, 0.8871, 0.6578], ["H", "2i", 0.365, 0.9686, 0.2076], ["H", "2i", 0.457, 0.2452, 0.3631], ["H", "2i", 0.4921, 0.4547, 0.7471], ["H", "2i", 0.4967, 0.1813, 0.7599], ["H", "2i", 0.503, 0.9589, 0.6843], ["O", "2i", 0.1421, 0.8747, 0.7115], ["O", "2i", 0.1653, 0.0719, 0.1958], ["O", "2i", 0.1651, 0.5561, 0.6713], ["O", "2i", 0.2163, 0.3713, 0.1395], ["O", "2i", 0.364, 0.4173, 0.3371], ["O", "2i", 0.405, 0.3892, 0.7833], ["O", "2i", 0.4862, 0.8689, 0.6145], ["O", "2i", 0.4783, 0.9341, 0.2193], ["Cl", "2i", 0.0033, 0.7786, 0.4185], ["Cl", "2i", 0.1019, 0.1948, 0.8557], ["Cl", "2i", 0.2907, 0.7384, 0.0432]], "relaxed_in": "r²SCAN+rVV10", "starting_structure": "a calculated one from the Materials Project"}, "values": {"sites": {"C1": {"Vzz_1e21_V_per_m2": 3.1, "asymmetry": 0.21}, "C2": {"Vzz_1e21_V_per_m2": -3.15, "asymmetry": 0.05}, "H1": {"Vzz_1e21_V_per_m2": 3.27, "asymmetry": 0.12, "isotope": "2H", "quadrupole_coupling_size_MHz": 0.226, "highest_NQR_line_MHz": 0.176}, "H2": {"Vzz_1e21_V_per_m2": 3.13, "asymmetry": 0.13, "isotope": "2H", "quadrupole_coupling_size_MHz": 0.216, "highest_NQR_line_MHz": 0.169}, "H3": {"Vzz_1e21_V_per_m2": 3.38, "asymmetry": 0.1, "isotope": "2H", "quadrupole_coupling_size_MHz": 0.234, "highest_NQR_line_MHz": 0.181}, "H4": {"Vzz_1e21_V_per_m2": 3.11, "asymmetry": 0.11, "isotope": "2H", "quadrupole_coupling_size_MHz": 0.215, "highest_NQR_line_MHz": 0.167}, "H5": {"Vzz_1e21_V_per_m2": 2.93, "asymmetry": 0.09, "isotope": "2H", "quadrupole_coupling_size_MHz": 0.203, "highest_NQR_line_MHz": 0.157}, "H6": {"Vzz_1e21_V_per_m2": 2.98, "asymmetry": 0.09, "isotope": "2H", "quadrupole_coupling_size_MHz": 0.206, "highest_NQR_line_MHz": 0.159}, "H7": {"Vzz_1e21_V_per_m2": 3.16, "asymmetry": 0.14, "isotope": "2H", "quadrupole_coupling_size_MHz": 0.219, "highest_NQR_line_MHz": 0.171}, "H8": {"Vzz_1e21_V_per_m2": 2.68, "asymmetry": 0.14, "isotope": "2H", "quadrupole_coupling_size_MHz": 0.185, "highest_NQR_line_MHz": 0.146}, "H9": {"Vzz_1e21_V_per_m2": 3.35, "asymmetry": 0.15, "isotope": "2H", "quadrupole_coupling_size_MHz": 0.232, "highest_NQR_line_MHz": 0.182}, "H10": {"Vzz_1e21_V_per_m2": 2.01, "asymmetry": 0.17, "isotope": "2H", "quadrupole_coupling_size_MHz": 0.139, "highest_NQR_line_MHz": 0.11}, "H11": {"Vzz_1e21_V_per_m2": 3.32, "asymmetry": 0.11, "isotope": "2H", "quadrupole_coupling_size_MHz": 0.229, "highest_NQR_line_MHz": 0.178}, "H12": {"Vzz_1e21_V_per_m2": 3.17, "asymmetry": 0.15, "isotope": "2H", "quadrupole_coupling_size_MHz": 0.219, "highest_NQR_line_MHz": 0.172}, "H13": {"Vzz_1e21_V_per_m2": 0.92, "asymmetry": 0.45, "isotope": "2H", "quadrupole_coupling_size_MHz": 0.063, "highest_NQR_line_MHz": 0.055}, "O1": {"Vzz_1e21_V_per_m2": -11.3, "asymmetry": 0.81, "isotope": "17O", "quadrupole_coupling_size_MHz": 6.99, "highest_NQR_line_MHz": 1.91}, "O2": {"Vzz_1e21_V_per_m2": -12.6, "asymmetry": 0.58, "isotope": "17O", "quadrupole_coupling_size_MHz": 7.78, "highest_NQR_line_MHz": 2.2}, "O3": {"Vzz_1e21_V_per_m2": -11.7, "asymmetry": 0.88, "isotope": "17O", "quadrupole_coupling_size_MHz": 7.22, "highest_NQR_line_MHz": 1.95}, "O4": {"Vzz_1e21_V_per_m2": -11.8, "asymmetry": 0.88, "isotope": "17O", "quadrupole_coupling_size_MHz": 7.28, "highest_NQR_line_MHz": 1.97}, "O5": {"Vzz_1e21_V_per_m2": -10.5, "asymmetry": 0.97, "isotope": "17O", "quadrupole_coupling_size_MHz": 6.49, "highest_NQR_line_MHz": 1.73}, "O6": {"Vzz_1e21_V_per_m2": -12.1, "asymmetry": 0.82, "isotope": "17O", "quadrupole_coupling_size_MHz": 7.5, "highest_NQR_line_MHz": 2.04}, "O7": {"Vzz_1e21_V_per_m2": -12.1, "asymmetry": 0.31, "isotope": "17O", "quadrupole_coupling_size_MHz": 7.48, "highest_NQR_line_MHz": 2.2}, "O8": {"Vzz_1e21_V_per_m2": -13.5, "asymmetry": 0.65, "isotope": "17O", "quadrupole_coupling_size_MHz": 8.33, "highest_NQR_line_MHz": 2.33}, "Cl1": {"Vzz_1e21_V_per_m2": 38.7, "asymmetry": 0.02, "Vzz_axis": "towards a neighbouring C", "isotope": "35Cl", "quadrupole_coupling_size_MHz": 76.5, "highest_NQR_line_MHz": 38.3}, "Cl2": {"Vzz_1e21_V_per_m2": 39.0, "asymmetry": 0.02, "Vzz_axis": "towards a neighbouring C", "isotope": "35Cl", "quadrupole_coupling_size_MHz": 77.0, "highest_NQR_line_MHz": 38.5}, "Cl3": {"Vzz_1e21_V_per_m2": 39.2, "asymmetry": 0.05, "Vzz_axis": "towards a neighbouring C", "isotope": "35Cl", "quadrupole_coupling_size_MHz": 77.4, "highest_NQR_line_MHz": 38.7}}}, "ground_state": {"method": "r²SCAN+rVV10", "program": "dft", "energy_above_hull_meV_per_atom": 97, "magnetic_order": "none"}, "notes_on_the_results": {"notes": ["By Löwdin's projections, Cl1's p orbital along the axis of Vzz holds 1.23 electrons, and the two across it 1.94 each on average; Cl2's p orbital along the axis of Vzz holds 1.23 electrons, and the two across it 1.94 each on average; Cl3's p orbital along the axis of Vzz holds 1.23 electrons, and the two across it 1.94 each on average. These counts move charge from anions to cations, so they compare only between sites with like neighbours, and to about 0.03 electron. In our tests such counts followed large changes of a gradient, but not always those of about 10%.", "Where the asymmetry is near 1, Vzz's sign and axis say little."]}, "run_times": {"this_property": ["r²SCAN+rVV10 single point with electric field gradients (52 atoms, 80 k-points): 11 s on 16 vCPUs (AMD EPYC).", "r²SCAN+rVV10 single point (52 atoms, 80 k-points): 26 s on 16 vCPUs (AMD EPYC).", "Together these used 9.9 vCPU-minutes."]}}